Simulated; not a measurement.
{"material": "Pm-3m AuZn(110) on R3m NiS(11-20)", "family": "joints between two conductors", "design": {"substrate": "NiS", "film": "AuZn", "fit": 1}, "method": "One abrupt interface between two stoichiometric slabs in vacuum, at 0 K, with the film strained to the substrate. Indices are on the axes of each space group's standard setting. Each crystal was relaxed beforehand in r²SCAN+rVV10 in VASP. The learned potential PET-MAD ranked its faces and endings, and with D3 chose the arrangement, and but for magnetic metals and some other magnets set the film's thinning and inner displacements and each slab's far face, which DFT holds as they are. r²SCAN+rVV10 in our DFT code (PAW, 480 eV, dipole correction) relaxed up to 6 Å on each side of the interface, and the same atoms of each slab alone, for up to three pairs of endings. The values are those of the pair whose joined cell has the lowest energy in that DFT, once their unlike far faces are allowed for. The joined cells have the same atoms, and what one far face costs more than another is taken from single points of the same method, on slabs as wide as one repeat of the ending, which have those far faces, as the potential relaxed them, under the same top.", "check_against_measurements": {"summary": "The works were compared with published values for 30 pairs. The 6 pairs of solid elements, whose values rest on estimated surface energies, were 0.27 J/m² off (root mean square), but the 24 of a metal on a carbide, nitride or boride, mostly measured as liquid drops and then raised by 28% (the median by which the solid metals' calculated surface energies exceed their liquids' measured surface tensions), were 1.3 J/m² too high on average, and their differences hardly beat predicting none (1.15 against 1.26 J/m²). The work functions of 41 faces, nearly all of elements, were 0.31 eV off, and 0.11 eV too low on average. Works between other compounds, and the distance, are unchecked. About a fifth of the library was added after this comparison: most of its magnets, ordered alloys and semimetals, every crystal of over 24 atoms, and those with Pr, Nd or a noble gas.", "properties": {"work of separation": {"bar": "missed, with an error in a change of 1.18 J/m², against a bar of 0.45 and 1.44 for predicting no change", "least_change_taken_as_resolved": "1.45 J/m²"}, "contact potential": {"bar": "missed, with an error in a change of 0.41 eV, against a bar of 0.30 and 0.82 for predicting no change", "least_change_taken_as_resolved": "0.45 eV"}}}, "warnings": ["Nothing tests how far the two crystals would react in time, or whether this interface could be grown. Other faces, endings or oxygen contents can give very different values."], "caution": "Some of these results are doubtful; see the notes after them.", "substrate": {"formula": "NiS", "space_group": "R3m", "lattice_lengths_A": [9.471, 9.471, 3.118], "face": "(11-20)", "cells_in_the_ending": 1, "outer_planes_before_relaxing": "S, Ni at 0.3 Å, NiS at 1.6 Å, Ni at 2.8 Å", "on_the_relaxed_bare_face": "each element's outermost atom lies at a depth of 0.0 Å for S and 0.6 Å for Ni", "bare_work_function_eV": 5.51}, "film": {"formula": "AuZn", "space_group": "Pm-3m", "lattice_lengths_A": [3.14, 3.14, 3.14], "face": "(110)", "cells_in_the_ending": 1, "outer_planes_before_relaxing": "AuZn, AuZn at 2.2 Å", "on_the_relaxed_bare_face": "each element's outermost atom lies at a depth of 0.0 Å for Zn and 0.0 Å for Au", "note": "The lattice lengths are the unstrained crystal's, and the bare levels the strained film's.", "bare_work_function_eV": 4.92}, "fit": "5 cells of AuZn(110) on 4 of NiS(11-20), with [1-1-1] along [1-10-1], in 68.2 Å² and 132 atoms; the film is strained by +2.8% and −4.9% in the plane and +2.1% along its normal", "values": {"work_of_separation_J_per_m2": 1.35, "shortest_distance_across_A": 2.34, "contact_potential_eV": -0.59}, "standard_errors": {"work_of_separation_J_per_m2": 0.03, "contact_potential_eV": 0.07, "shortest_distance_across_A": 0.02}, "definitions": {"work_of_separation_J_per_m2": "The energy to part the interface into two relaxed slabs, with the film still strained.", "shortest_distance_across_A": "The shortest distance between an atom of the substrate and one of the film.", "contact_potential_eV": "The film's work function less the substrate's, on the bare faces that join.", "standard_errors": "Rough allowances for tied endings, a field in a slab, charge in r²SCAN's bands or a semimetal's gap on the k-mesh. They aren't statistical, and leave out the method's own error."}, "search": ["the learned potential PET-MAD, with D3's dispersion, relaxed 30 placings of 3 pairs of endings, and has a work of separation of 1.41 J/m² for this one", "NiS ends, before relaxing and in one cell of its face, in S, Ni at 0.3 Å, NiS at 1.6 Å, Ni at 2.8 Å", "AuZn ends, before relaxing and in one cell of its face, in AuZn, AuZn at 2.2 Å"], "other_endings": ["in the same DFT with NiS ending in NiS, Ni at 1.2 Å, S at 1.6 Å, which ranks 0.02 J/m² behind: contact potential −0.44 eV and work of separation 1.28 J/m², with a bare work function of 5.36 eV for NiS and Zn–S nearest across (its joined cell's furthest atom, of Zn, moved 0.59 Å)", "in the same DFT with NiS ending in Ni, S at 0.3 Å, S at 1.9 Å, Ni at 2.2 Å, which ranks 0.13 J/m² behind: contact potential −0.74 eV and work of separation 1.39 J/m², with a bare work function of 5.66 eV for NiS and Zn–S nearest across (its joined cell's furthest atom, of Zn, moved 0.81 Å; less sure, for a rearranged bare slab)", "another pair of endings ties with the first in this ranking, so its values could have come first"], "bonding": "shortest distance across 2.34 Å (Zn–S, the film's atom first); contacts within 1.17 times their covalent radii and 0.7 Å of both atoms' shortest: Zn–S 5.9 per nm² at 2.34–2.63 Å, Zn–Ni 7.3 per nm² at 2.51–2.80 Å, Au–S 2.9 per nm² at 2.56–2.60 Å, Au–Ni 5.9 per nm² at 2.74–2.98 Å", "structure": {"cell_A": [[-1.039, 5.468, 0.0], [-12.47, 0.0, 0.0], [0.0, 0.0, 40.32]], "symbols": "S Ni Ni S Ni S S Ni Ni S Ni S S Ni Ni S Ni S S Ni Ni S Ni S S Ni Ni S Ni S S Ni Ni S Ni S S Ni Ni S Ni S S Ni Ni S Ni S S Ni Ni S Ni S S Ni Ni S Ni S S Ni Ni S Ni S S Ni Ni S Ni S Au Zn Au Zn Au Zn Au Zn Au Zn Au Zn Au Zn Au Zn Au Zn Au Zn Au Zn Au Zn Au Zn Au Zn Au Zn Au Zn Au Zn Au Zn Au Zn Au Zn Au Zn Au Zn Au Zn Au Zn Au Zn Au Zn Au Zn Au Zn Au Zn Au Zn", "substrate_atoms": 72, "positions_from_the_learned_potential_A": [[-8.24, 0.68, 7.03], [-7.76, 4.71, 7.67], [-9.47, 1.38, 8.79], [-9.33, 3.53, 8.59], [-7.27, 4.8, 10.13], [-7.89, 0.95, 10.35], [-9.95, 3.65, 11.93], [-8.32, 2.01, 12.28], [-8.32, 4.17, 13.53], [-6.83, 0.89, 13.53], [-8.32, 2.01, 14.77], [-9.94, 3.65, 15.13], [-7.86, 0.92, 16.68], [-7.29, 4.76, 17.05], [-9.34, 1.44, 18.22], [-8.99, 3.6, 18.38], [-7.37, 4.71, 19.59], [-7.86, 0.83, 19.89], [-5.13, 0.68, 7.03], [-4.64, 4.71, 7.67], [-6.36, 1.38, 8.79], [-6.22, 3.53, 8.59], [-4.15, 4.8, 10.13], [-4.78, 0.95, 10.35], [-6.83, 3.65, 11.93], [-5.2, 2.01, 12.28], [-5.2, 4.17, 13.53], [-3.71, 0.89, 13.53], [-5.2, 2.01, 14.77], [-6.83, 3.65, 15.14], [-4.75, 0.9, 16.68], [-4.15, 4.76, 17.04], [-6.24, 1.44, 18.25], [-5.87, 3.64, 18.37], [-4.28, 4.79, 19.55], [-4.68, 1.06, 19.83], [-2.01, 0.68, 7.03], [-1.52, 4.71, 7.67], [-3.24, 1.38, 8.79], [-3.1, 3.53, 8.59], [-1.03, 4.8, 10.13], [-1.66, 0.95, 10.35], [-3.71, 3.65, 11.93], [-2.08, 2.01, 12.28], [-2.08, 4.17, 13.53], [-0.59, 0.89, 13.53], [-2.08, 2.01, 14.77], [-3.72, 3.65, 15.14], [-1.64, 0.93, 16.66], [-1.09, 4.77, 16.99], [-3.08, 1.46, 18.22], [-2.74, 3.63, 18.42], [-1.04, 4.77, 19.48], [-1.55, 0.86, 19.88], [-11.36, 0.68, 7.03], [-10.88, 4.71, 7.67], [-12.59, 1.38, 8.79], [-12.45, 3.53, 8.59], [-10.38, 4.8, 10.13], [-11.01, 0.95, 10.35], [-13.06, 3.65, 11.93], [-11.43, 2.01, 12.28], [-11.43, 4.17, 13.53], [-9.95, 0.89, 13.53], [-11.43, 2.01, 14.77], [-13.07, 3.65, 15.11], [-10.99, 0.9, 16.64], [-10.39, 4.74, 17.02], [-12.5, 1.45, 18.19], [-12.09, 3.62, 18.24], [-10.53, 4.74, 19.5], [-10.96, 0.99, 19.75], [-10.43, 3.0, 33.22], [-9.91, 0.26, 33.29], [-8.88, 1.37, 30.93], [-11.48, 1.91, 30.97], [-10.44, 3.0, 28.7], [-9.92, 0.27, 28.7], [-8.98, 1.4, 26.48], [-11.59, 2.01, 26.36], [-10.2, 2.85, 24.18], [-9.81, 0.03, 24.24], [-8.67, 1.33, 22.29], [-11.28, 1.83, 21.92], [-12.51, 0.81, 33.22], [-13.03, 3.55, 33.29], [-11.99, 4.65, 30.93], [-2.12, 5.19, 30.97], [-12.51, 0.82, 28.7], [-13.03, 3.55, 28.7], [-12.17, 4.78, 26.47], [-2.27, 5.33, 26.4], [-12.37, 0.58, 23.99], [-12.82, 3.33, 24.21], [-11.78, 4.38, 21.92], [-1.94, 4.8, 21.85], [-3.16, 4.09, 33.22], [-2.64, 1.36, 33.29], [-1.6, 2.46, 30.93], [-4.2, 3.0, 30.97], [-3.16, 4.1, 28.7], [-2.64, 1.36, 28.7], [-1.7, 2.57, 26.5], [-4.35, 3.1, 26.41], [-2.99, 3.86, 24.24], [-2.46, 1.19, 24.31], [-1.5, 2.26, 22.06], [-4.09, 2.85, 21.44], [-5.24, 1.9, 33.22], [-5.76, 4.64, 33.29], [-3.68, 0.27, 30.93], [-6.28, 0.82, 30.97], [-5.24, 1.91, 28.7], [-5.76, 4.65, 28.7], [-3.82, 0.42, 26.49], [-6.37, 1.0, 26.39], [-5.02, 1.78, 23.85], [-5.64, 4.45, 24.37], [-4.48, 5.35, 22.24], [-6.13, 0.53, 21.87], [-8.35, 5.19, 33.22], [-7.83, 2.45, 33.29], [-6.8, 3.55, 30.93], [-9.4, 4.1, 30.97], [-8.36, 5.19, 28.7], [-7.84, 2.46, 28.7], [-6.95, 3.72, 26.55], [-9.57, 4.17, 26.43], [-8.24, 5.07, 24.2], [-7.56, 2.38, 24.38], [-6.69, 3.43, 22.02], [-9.23, 3.89, 21.56]], "relaxed_positions_A": [[-8.24, 0.68, 7.03], [-7.76, 4.71, 7.67], [-9.47, 1.38, 8.79], [-9.33, 3.53, 8.59], [-7.27, 4.8, 10.13], [-7.89, 0.95, 10.35], [-9.95, 3.65, 11.93], [-8.32, 2.01, 12.28], [-8.32, 4.17, 13.53], [-6.83, 0.89, 13.53], [-8.32, 2.01, 14.77], [-9.94, 3.65, 15.12], [-7.85, 0.91, 16.68], [-7.28, 4.74, 17.09], [-9.36, 1.44, 18.2], [-9.01, 3.61, 18.32], [-7.47, 4.68, 19.62], [-7.86, 0.89, 19.87], [-5.13, 0.68, 7.03], [-4.64, 4.71, 7.67], [-6.36, 1.38, 8.79], [-6.22, 3.53, 8.59], [-4.15, 4.8, 10.13], [-4.78, 0.95, 10.35], [-6.83, 3.65, 11.93], [-5.2, 2.01, 12.28], [-5.2, 4.17, 13.53], [-3.71, 0.89, 13.53], [-5.2, 2.01, 14.77], [-6.82, 3.65, 15.15], [-4.75, 0.9, 16.69], [-4.15, 4.78, 17.03], [-6.22, 1.44, 18.28], [-5.9, 3.64, 18.48], [-4.23, 4.83, 19.55], [-4.62, 1.1, 19.87], [-2.01, 0.68, 7.03], [-1.52, 4.71, 7.67], [-3.24, 1.38, 8.79], [-3.1, 3.53, 8.59], [-1.03, 4.8, 10.13], [-1.66, 0.95, 10.35], [-3.71, 3.65, 11.93], [-2.08, 2.01, 12.28], [-2.08, 4.17, 13.53], [-0.59, 0.89, 13.53], [-2.08, 2.01, 14.77], [-3.71, 3.65, 15.14], [-1.64, 0.94, 16.65], [-1.08, 4.77, 16.98], [-3.09, 1.48, 18.21], [-2.74, 3.66, 18.38], [-1.04, 4.81, 19.47], [-1.52, 0.94, 19.84], [-11.36, 0.68, 7.03], [-10.88, 4.71, 7.67], [-12.59, 1.38, 8.79], [-12.45, 3.53, 8.59], [-10.38, 4.8, 10.13], [-11.01, 0.95, 10.35], [-13.06, 3.65, 11.93], [-11.43, 2.01, 12.28], [-11.43, 4.17, 13.53], [-9.95, 0.89, 13.53], [-11.43, 2.01, 14.77], [-13.07, 3.65, 15.12], [-10.99, 0.9, 16.62], [-10.41, 4.74, 17.0], [-12.48, 1.48, 18.17], [-12.09, 3.64, 18.26], [-10.5, 4.76, 19.5], [-10.95, 0.99, 19.74], [-10.44, 2.97, 33.23], [-9.92, 0.24, 33.3], [-8.88, 1.34, 30.94], [-11.48, 1.88, 30.99], [-10.44, 2.98, 28.72], [-9.92, 0.25, 28.72], [-8.98, 1.39, 26.48], [-11.58, 2.0, 26.37], [-10.21, 2.84, 24.17], [-9.85, 0.01, 24.24], [-8.7, 1.28, 22.29], [-11.26, 1.9, 21.88], [-12.52, 0.79, 33.23], [-13.04, 3.52, 33.3], [-12.0, 4.62, 30.94], [-2.13, 5.17, 30.99], [-12.52, 0.79, 28.72], [-13.04, 3.53, 28.72], [-12.2, 4.78, 26.44], [-2.27, 5.31, 26.39], [-12.39, 0.55, 23.88], [-12.84, 3.33, 24.2], [-11.82, 4.42, 21.89], [-2.0, 4.71, 21.78], [-3.16, 4.07, 33.23], [-2.64, 1.33, 33.3], [-1.61, 2.43, 30.94], [-4.21, 2.98, 30.99], [-3.17, 4.07, 28.72], [-2.65, 1.34, 28.72], [-1.69, 2.56, 26.49], [-4.36, 3.08, 26.42], [-3.01, 3.83, 24.22], [-2.47, 1.15, 24.31], [-1.5, 2.2, 22.07], [-4.06, 2.87, 21.45], [-5.24, 1.88, 33.23], [-5.76, 4.61, 33.3], [-3.69, 0.25, 30.94], [-6.28, 0.79, 30.99], [-5.25, 1.89, 28.72], [-5.77, 4.62, 28.72], [-3.81, 0.4, 26.49], [-6.36, 1.0, 26.4], [-5.02, 1.76, 23.84], [-5.66, 4.42, 24.37], [-4.52, 5.33, 22.23], [-6.16, 0.51, 21.88], [-8.36, 5.16, 33.23], [-7.84, 2.43, 33.3], [-6.8, 3.53, 30.94], [-9.4, 4.07, 30.99], [-8.36, 5.17, 28.72], [-7.84, 2.43, 28.72], [-6.98, 3.73, 26.54], [-9.6, 4.16, 26.45], [-8.26, 5.1, 24.21], [-7.56, 2.39, 24.36], [-6.71, 3.41, 21.97], [-9.26, 3.9, 21.63]], "largest_force_eV_per_A": 0.042}, "notes_on_the_results": {"warnings": ["The comparison with measurements ranked the pairs of endings by their works of separation less the learned potential's costs of cutting their faces, and wasn't repeated with this ranking."]}, "run_times": ["structure search with the learned potential PET-MAD and D3 (132 atoms): 241 s on 16 vCPUs (AMD EPYC).", "r²SCAN+rVV10 relaxation of a slab in our DFT code, 7 runs (60 to 132 atoms): 61 to 353 s each on 16 vCPUs (AMD EPYC).", "r²SCAN+rVV10 single point of a slab in our DFT code, 7 runs (60 to 132 atoms): 83 to 409 s each on 16 vCPUs (AMD EPYC, Intel Xeon).", "r²SCAN+rVV10 single points of two or three slabs that differ in their far faces, for the ranking, in our DFT code, 2 runs (18 to 24 atoms): 62 to 122 s each on 16 vCPUs (Intel Xeon)."]}